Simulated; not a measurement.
{"series": "Rh(EtCp)(CO)2* → Rh(CO)2* + (EtCp)* (EtCp is ethylcyclopentadienyl, C7H9) on Rh(111)", "what_changes": "the layer that covers the face", "about": "These values are gathered from the members' own records, and the series may have further members that aren't given here. A pair of members is compared in the methods that have both. The methods disagree on it if two put it in opposite orders, each by more than any stated margin, and it's otherwise too close to tell if one is within that margin. Signs are counted likewise. A percentage is null where the mean size is within the margin. Agreement between methods doesn't show that they're right.", "quantities": [{"quantity": "the top above the free molecule, in eV", "methods_and_checks": ["Plane-wave PAW DFT. rev-vdW-DF2 made the structures and vibrations, from starts that learned potentials proposed, and r²SCAN+rVV10, optB88-vdW and RPBE are single points on those structures. optB88-vdW is close kin to rev-vdW-DF2, so their agreement shows little. RPBE has no dispersion, so it binds large fragments too weakly, to the slab and to each other. A star marks what is adsorbed. Energies are electronic, with no zero-point energy unless they say so. PET-MAD ran with D3 dispersion. A covered cell keeps its whole layer, and no barrier to getting through that is counted. Against 15 barriers of small molecules on Ru, Rh, Ir and NiAl, derived from measurements (three are those of functionals that match molecular beams, one of them RPBE), the mean absolute error was 0.41 eV (46% of the mean size) in rev-vdW-DF2, 0.50 (55%) in r²SCAN+rVV10, 0.35 (39%) in optB88-vdW and 0.16 (18%) in RPBE. On average rev-vdW-DF2 put the 7 from the gas 0.56 eV (77%) too low, the 5 splittings on the surface 0.29 eV (31%) too low and the 3 recombinations 0.28 eV (22%) too high. In rev-vdW-DF2, 29 differences between them of over 0.2 eV (0.87 on average) were 58% off, and 86% had the right sign. So rev-vdW-DF2 missed our pass mark (0.2 eV and 25%, with differences under 50% off and 85% right in sign). RPBE met it. Trends between faces are barely tested. No measured case had a halogen, a precursor or a large ligand, or was on Mo or a silicide. That check is of clean faces. Among spectators only two values were checked, water's binding among O on Ru and CO's barrier to burning among O on Rh (with 0.44 of a layer, against the measured 0.5), and the mean absolute error was 0.18 eV (20% of the mean size) in rev-vdW-DF2, 0.33 (37%) in r²SCAN+rVV10, 0.18 (21%) in optB88-vdW and 0.27 (30%) in RPBE. These are too few for a pass."], "members": [{"member": "none", "rev-vdW-DF2": -3.04, "r²SCAN+rVV10": -3.66, "optB88-vdW": -3.05, "RPBE": -0.48}, {"member": "(EtCp)*, 2 in the cell, or 1.3 a nm² (EtCp is ethylcyclopentadienyl, C7H9)", "note": "On the lowest proposed path DFT couldn't converge this step's saddle, so the barrier is only an estimate, which may be too high or too low.", "r²SCAN+rVV10": -3.09, "optB88-vdW": -2.42, "RPBE": 0.66}, {"member": "NH*, 9 in the cell, or 5.7 a nm²", "note": "Its own record lists doubts.", "rev-vdW-DF2": -1.03, "r²SCAN+rVV10": -1.57, "optB88-vdW": -1.02, "RPBE": 1.82}, {"member": "CO*, 12 in the cell, or 7.6 a nm²", "note": "On the lowest proposed path DFT couldn't converge this step's saddle, so the barrier is only an estimate, which may be too high or too low. Its own record lists doubts.", "optB88-vdW": -0.22, "RPBE": 1.85}, {"member": "H*, 16 in the cell, or 10.2 a nm²", "note": "The reactants are still whole on both sides of this saddle, so it only changes how they're bound. Its own record lists doubts.", "rev-vdW-DF2": -2.33, "r²SCAN+rVV10": -2.84, "optB88-vdW": -2.39, "RPBE": -0.01}]}]}